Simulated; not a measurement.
{"formula": "Sr5Ga6O14", "space_group": "P2_1/c", "property": "point defect", "of": {"defect": "Si on Ga's site", "site": ["Ga", "4e", 0.3867, 0.0598, 0.2122]}, "method": {"name": "DD-RSH-CAM supercell at one k-point, with the atoms held where r²SCAN left them after a search in PBEsol, and corrected for its size", "program": "VASP 6.6.1, with our DFT code for the band gap and the permittivities, and pydefect 0.10.1 for the correction", "known_error": "Seventeen donors' levels were 0.19 eV from measured ones on average, but the six deeper than 0.1 eV were 0.4 off and the worst 1.7."}, "notes": ["Charges from +1 to −1 were calculated, in a supercell of 100 atoms whose images lie 11.6 Å apart. There, at one mean-value k-point, away from Γ, VASP relaxed twelve defect structures with PBEsol, and then, with r²SCAN, the best at each charge that the defect held. A relaxation stops, often at its first step in the second functional, once it is predicted to gain under 4 meV more in the first or 8 meV in the second, and that gain is counted. One that runs out of steps may have up to 50 meV left. The size correction (after Kumagai and Oba) uses a static permittivity of 8.2 to 12.2 by axis. Of three sites it is on the one that is lowest at a charge of +1, by 0.31 and 0.36 eV in PBEsol. Its other charges were started only there, and on another site its levels may differ.", "VASP then ran DD-RSH-CAM on four of the defect's structures and on the perfect cell, with the atoms held. Those are the states that were stable in r²SCAN or might become so, and the hybrid hasn't tested any other charge. The valence-band top is the perfect cell's highest level, moved by r²SCAN's step from its k-point to the true top, and the gap of 6.6 eV is DD-RSH-CAM's by our DFT code. DD-RSH-CAM's share of exact exchange falls from 100% at short range to 31% at long range, which is the inverse of the crystal's electronic permittivity, and is half way between at 0.4 Å.", "Only the nearest neighbours are listed, so longer bonds may be left out.", "The remaining notes are on the crystal's structure and ground state.", "The measured crystal that matches it was made under high pressure, and may be only metastable at normal pressure.", "The gap in r²SCAN is typically 20 to 30% too narrow, by our tests."], "caution": "Some of these results are doubtful; see the notes after them.", "values": {"host_band_gap_eV": 6.63, "stable_charges": [1, 0], "transition_levels": [{"charges": "+1/0", "above_valence_band_eV": 6.59, "below_conduction_band_eV": 0.04, "kind": "shallow donor"}]}, "structure": {"cell": {"a": 8.156, "b": 8.191, "c": 10.894, "beta": 92.33}, "sites": [["Sr", "2a", 0, 0, 0], ["Sr", "4e", 0.1593, 0.09, 0.469], ["Sr", "4e", 0.4083, 0.7477, 0.0026], ["Ga", "4e", 0.1043, 0.7287, 0.7394], ["Ga", "4e", 0.2688, 0.0862, 0.753], ["Ga", "4e", 0.3867, 0.0598, 0.2122], ["O", "4e", 0.1015, 0.1816, 0.8377], ["O", "4e", 0.1058, 0.7208, 0.9056], ["O", "4e", 0.1633, 0.5774, 0.1618], ["O", "4e", 0.228, 0.5819, 0.6515], ["O", "4e", 0.3369, 0.2381, 0.6387], ["O", "4e", 0.4133, 0.0586, 0.3771], ["O", "4e", 0.4243, 0.0104, 0.8654]], "relaxed_in": "r²SCAN", "starting_structure": "a measured one from the Crystallography Open Database"}, "ground_state": {"method": "r²SCAN", "program": "our DFT code", "energy_above_hull_meV_per_atom": 4, "magnetic_order": "none"}, "notes_on_the_results": {"notes": ["As the Fermi level rises through the gap, the defect's charge goes from +1 to 0. (+1/0) is shallow: no deeper state of its electron was found, and a hydrogen-like model with a calculated band mass of 0.37 free-electron masses binds it by roughly 0.045 eV. No negative state was found to be stable in the gap (though the crossing (+1/−1) lies only 0.42 eV inside the conduction band).", "Counting from the valence-band top, the study from r²SCAN's energies, in HSE06's gap of 4.8 eV, has (+1/0) shallow, about 0.045 eV from the conduction-band bottom by a hydrogen-like model.", "At a charge of +1, it has 4 O at 1.60 to 1.67 Å, where Ga had 4 O at 1.80 to 1.88 Å.", "These further numbers aren't settled. Another state at a charge of 0 isn't counted, since some of the charge is in a band. If it is counted, then by DD-RSH-CAM's own states, at +1, 0 and −1, (+1/0) lies 0.01 eV inside the conduction band. The energy of so spread an electron depends on the cell. At its one k-point, the perfect crystal's lowest empty level lies 0.58 eV above the conduction-band bottom, and the electron gains up to 0.48 eV by exchange with itself.", "A shallow level's depth isn't the hybrid's own, since the model takes its mass and permittivity from the study in r²SCAN. In our tests on nine oxides of Zn, Cd or main-group metals, DD-RSH-CAM's gap was always wider than the measured one, by 0.7 eV on average. So this gap may be too wide, and levels may lie nearer one edge or both than is given."]}, "run_times": {"this_property": ["Our DFT code, r²SCAN DFPT permittivity and Born charges with their ground state (50 atoms, 18 k-points, further k-points of its own for the field's response): 71 s on 16 vCPUs (AMD EPYC).", "Our DFT code, RPA@r²SCAN dielectric matrix at one q-point with its ground state (50 atoms, 1 k-point, 3,033 empty bands, 100 eV screening cutoff): 3.0 min on 16 vCPUs (AMD EPYC).", "Our DFT code, DD-RSH-CAM single point (50 atoms, 8 k-points): 4.2 min on 32 vCPUs (AMD EPYC).", "Our DFT code, DD-RSH-CAM's screened stand-in single point with band energies (50 atoms, 8 k-points, bands at 1 k-point): 3.2 min on 32 vCPUs (AMD EPYC).", "Our DFT code, r²SCAN single point (50 atoms, 18 k-points): 12 s on 16 vCPUs (AMD EPYC).", "Our DFT code, HSE06 single point with band energies (50 atoms, 8 k-points, bands at 1 k-point): 2.8 min on 32 vCPUs (AMD EPYC).", "Our DFT code, r²SCAN single point with band energies (50 atoms, 36 k-points, bands at 4 k-points): 19 s on 16 vCPUs (AMD EPYC).", "Our DFT code, r²SCAN DFPT Γ-point phonons, permittivity and Born charges with their ground state (50 atoms, 18 k-points, further k-points of its own for the field's response): 5.1 min on 16 vCPUs (AMD EPYC).", "pydefect, finite-size charge corrections, 18 runs: 2 to 4 s each on 4 vCPUs, summing to 43 s.", "Its runs, timed or not, include those on the perfect crystal, and the semilocal search for the defect's structures."]}}